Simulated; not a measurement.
{"formula": "YAuO3", "space_group": "P2_1/m", "property": "dielectric response", "method": {"name": "r²SCAN perturbation theory, at 0 K", "program": "dft", "known_error": "In our tests against measurements, in r²SCAN, electronic permittivities over 5, in transition metals' compounds, were typically 16% too high (12 crystals), and static ones under 20 in those compounds were 13% off (10, mostly measured at room temperature)."}, "notes": ["In our tests on crystals that have gaps under 1.5 eV and no Pb or Bi, the electronic permittivity was up to 40% off.", "The indices and the reflectance, at normal incidence, hold well below the gap and above the vibrations, and the polarisability is by Clausius and Mossotti's relation. A single permittivity is a mean over directions, and the single index and the reflectance follow from the mean electronic permittivity. The principal indices are listed lowest first, and the birefringence is their spread.", "Tensors have x along a and y in the plane of a and b, and a Born tensor is that of the atom at its site's listed position, with a row for each direction of the field. An element's sites are numbered in the structure's order.", "The listed frequencies are harmonic, at Γ and transverse, with each degenerate set given once. Stability away from Γ wasn't calculated.", "The values leave out spin–orbit coupling.", "The remaining notes are on the crystal's structure and ground state.", "In our tests on compounds of Rh, Ir, Pd, Pt or Au with oxygen or a halogen, the gap in r²SCAN was typically 30 to 50% narrower than HSE06's, which may itself be too wide."], "caution": "Some of these results are doubtful; see the notes after them.", "values": {"static_permittivity": 12.4, "electronic_permittivity": 5.74, "ionic_permittivity": 6.71, "refractive_index": 2.39, "principal_refractive_indices": [2.101, 2.486, 2.571], "birefringence": 0.469, "reflectance_below_the_gap": 0.169, "electronic_polarisability_Å3_per_formula_unit": 9.36, "static_permittivity_tensor": [[10.9, 0, -0.5], [0, 13.5, 0], [-0.5, 0, 13.0]], "electronic_permittivity_tensor": [[4.6, 0, 0.55], [0, 6.61, 0], [0.55, 0, 5.99]], "born_charges_e": [{"site": "Y", "mean": 4.06, "tensor": [[3.76, 0, 0.01], [0, 4.14, 0], [0.23, 0, 4.27]]}, {"site": "Au", "mean": 2.03, "tensor": [[1.17, -0.65, 0.77], [-1.06, 2.41, 1.33], [0.77, 0.44, 2.5]]}, {"site": "O1", "mean": -1.7, "tensor": [[-1.13, 0, 0.21], [0, -2.6, 0], [0.11, 0, -1.37]]}, {"site": "O2", "mean": -2.19, "tensor": [[-1.91, 0, -0.5], [0.02, -1.97, -0.36], [-0.55, -0.28, -2.7]]}], "infrared_active_frequencies_cm-1": [105, 114, 122, 164, 184, 225, 275, 330, 364, 393, 492, 546, 546, 598, 627], "permittivity_that_each_adds": [0.13, 1.17, 0.53, 0.14, 0.12, 0.88, 0.15, 1.09, 0.08, 0.99, 0.26, 0.54, 0.12, 0.23, 0.28], "other_optical_frequencies_cm-1": [129, 170, 274, 280, 285, 328, 381, 438, 501, 594, 627, 653], "highest_polar_longitudinal_frequency_cm-1": 710}, "structure": {"cell": {"a": 3.423, "b": 6.778, "c": 5.52, "beta": 91.15}, "sites": [["Y", "2e", 0.2651, 0.25, 0.506], ["Au", "2a", 0, 0, 0], ["O", "2e", 0.8178, 0.25, 0.1636], ["O", "4f", 0.2441, 0.556, 0.3236]], "relaxed_in": "r²SCAN", "starting_structure": "a calculated one from the Alexandria database"}, "ground_state": {"method": "r²SCAN", "program": "dft", "energy_above_hull_meV_per_atom": 6, "magnetic_order": "none"}, "notes_on_the_results": {"notes": ["The k-mesh may be coarse for the vibrations. It wasn't refined further, since a small error in their forces would change the static permittivity by under 4%.", "Of the 6.71 that the ions add to the mean permittivity, 1.17 comes from the vibration at 114 cm⁻¹ (kinetic energy 63% Y and 33% Au), 1.09 from that at 330 cm⁻¹ (87% O) and 0.99 from that at 393 cm⁻¹ (85% O and 11% Y). The lowest vibration that adds 0.1 or more is at 105 cm⁻¹ (93% Au), and adds 0.13. The polar vibrations' mean frequency, weighted by what each adds and taken over inverse squares, is 189 cm⁻¹.", "The lowest optical vibration's kinetic energy is 93% Au, and the highest one's 100% O.", "The structure's symmetry forbids piezoelectricity.", "The remaining notes are on the crystal's structure and ground state.", "The crystal lies 6 meV per atom above another structure of this formula, one built by analogy with a form of LaAuO₃, in space group Pbcm."]}, "run_times": {"this_property": ["r²SCAN DFPT Γ-point phonons, permittivity and Born charges with their ground state (10 atoms, 108 k-points, further k-points of its own for the field's response): 61 s on 16 vCPUs (Intel Xeon)."]}}